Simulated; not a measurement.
{"material": "amorphous SiO₂/largely crystalline HfO₂ with an oxide layer of 50% Lu and 50% Sc", "family": "dipole layers between amorphous silica and largely crystalline hafnia", "design": {"dopant": "Sc", "codopant": "Lu", "share": 50}, "added_cations_1e14_per_cm2": {"Lu": 3.63, "Sc": 3.63}, "method": "Learned potentials made this structure. NEP89 quenched the two films, and PET-MAD relaxed them, and then, with every mass set to 25 u, melted the middle of the stack at 5000 K, held it at 3200 K for 4.5 ps, cooled it to 1400 K in 9 ps and then to 100 K, and relaxed it. r²SCAN at 500 eV (PAW, Γ point, dipole correction) then relaxed it for up to 12 steps, towards 0.12 eV/Å. Atoms tagged 0 stayed where the potentials put them, and those tagged 2 moved as one body. The undoped stacks' and crystalline oxides' values were calculated beforehand in the DFT code, with the same PAW files. A threshold shift is the vacuum step of a blank, which is the same stack with a layer of HfO₂, less this stack's.", "check_against_measurements": "This method missed its check: for six elements, differences between mean shifts were 0.32 V off, where 0.25 was allowed and predicting no change gives 0.44. That supports a large change's direction, and not its size. The other quantities are unchecked. No measured shift was compared for Lu. Measured with Sc alone, in other stacks: −0.05 V for a whole film of its oxide, with fixed charge taken out (Adachi et al., ECS Transactions 11(4), 157, 2007).", "limits": "There is no silicon channel, gate metal or fixed charge, and the layer was put at the interface by hand. The potentials have no explicit long-range electrostatics. PET-MAD's energies favour large dipoles more than r²SCAN's do, so it probably exaggerates differences between layers. The slab's free faces can set its gap. The melt's height is fixed by an assumed volume for each oxide, which the added thickness mostly repeats.", "note": "This is one small glass. Its step scatters from glass to glass by 0.6 to 1.2 V, depending on the layer, so only the mean of many is a prediction. A state's shares are as the DFT code divides it among the atoms, and another division would give other shares.", "zero_of_the_shifts": "The blank only adds HfO₂ to HfO₂, which should shift nothing, yet its vacuum step lies 0.26 ± 0.05 V from that of the stack with no layer, for an unknown cause. So the zero of these shifts is unsure by about that much, and those from the blank were mostly more negative than the measured ones. This layer's mean shift is negative from the blank and positive from the stack with no layer, so the calculation doesn't show which way it moves a threshold.", "threshold_shift_of_all_cells_V": {"mean": -0.151, "standard_error": 0.079, "cells": 128, "mean_from_the_stack_with_no_layer": 0.113}, "r2SCAN": {"vacuum_step_hafnia_less_silica_eV": -1.566, "slab_gap_eV": 3.856, "highest_filled_state_shares": {"O": 0.94, "Si": 0.04, "Hf": 0.0, "Sc": 0.0, "Lu": 0.02}, "lowest_empty_state_shares": {"O": 0.4, "Si": 0.0, "Hf": 0.55, "Sc": 0.05, "Lu": 0.0}, "threshold_shift_V": 0.512, "largest_force_left_eV_per_angstrom": 0.076, "dopants": {"Lu": {"effective_coordination_number": 4.68, "oxygen_bond_angstrom": 2.164, "share_of_its_oxygens_on_Si": 0.47, "share_of_its_oxygens_on_Hf": 0.65}, "Sc": {"effective_coordination_number": 5.27, "oxygen_bond_angstrom": 2.11, "share_of_its_oxygens_on_Si": 0.22, "share_of_its_oxygens_on_Hf": 0.83}}, "Si_O_Si_bridges": 40, "oxygens_on_one_Si": 16, "O_O_bonds": 0}, "structure_from_the_learned_potentials": {"cell_angstrom": [10.5, 10.5, 29.0], "elements": "O Si O O O Si Si Si Si O O Si O O Si O O Si O O O Si O O O O O Si Si Si O O O O O Si O Si O Si O O O Si Si O O O Si Si O O Si O Si O O O O O O Si O O Si O O O O O O Si Hf O O Hf O Hf O Hf O O Hf O Hf O O O O O Hf Hf Hf O O Hf O O O Hf O Hf O Hf O O O O Hf Hf Hf Hf O Hf O O O Hf O O O O O Hf O Hf O O O O Hf O O O O Hf O O O O O Hf O O O O O O Sc Sc Lu Lu Sc Sc O O O Lu O O O O Lu O", "tags": "00010110100001111010110111100011010001011100000110011110100001100101011122221121112222111111222122112222111122111222211221212211111221112122221111111111111111111111", "positions_angstrom": [[9.705, 2.914, 5.428], [5.353, 4.503, 6.838], [2.316, 9.972, 5.952], [6.571, 3.571, 10.559], [0.91, 6.389, 7.768], [9.747, 5.111, 14.567], [2.78, 10.112, 14.661], [0.956, 6.766, 6.169], [2.188, 4.92, 14.301], [6.154, 0.969, 8.034], [7.594, 1.298, 5.866], [10.492, 2.656, 8.578], [0.578, 3.699, 7.482], [8.143, 9.472, 9.028], [1.815, 0.909, 12.077], [1.552, 7.148, 10.217], [10.017, 0.168, 10.219], [9.18, 1.547, 6.204], [5.287, 10.128, 10.227], [6.654, 5.392, 6.459], [2.907, 0.404, 13.224], [0.841, 2.144, 16.785], [1.204, 1.643, 8.956], [2.773, 0.705, 15.907], [10.274, 1.604, 15.723], [4.509, 2.07, 9.53], [9.708, 5.618, 13.064], [7.882, 5.614, 7.464], [3.874, 9.891, 6.489], [2.011, 6.292, 8.954], [3.371, 3.953, 14.782], [4.115, 4.201, 10.951], [5.508, 2.968, 6.321], [2.089, 4.958, 12.587], [10.183, 0.298, 5.855], [0.75, 9.684, 6.418], [4.953, 0.424, 5.786], [8.011, 7.896, 9.524], [9.308, 1.839, 7.803], [2.55, 4.026, 11.278], [7.644, 10.173, 11.447], [2.129, 2.494, 11.627], [0.666, 5.363, 5.346], [6.073, 1.426, 6.468], [3.725, 6.947, 6.651], [9.153, 5.271, 6.62], [5.13, 4.514, 8.459], [1.806, 4.728, 9.912], [7.958, 3.288, 9.722], [10.303, 4.247, 6.161], [4.221, 5.457, 6.194], [9.655, 3.454, 9.817], [0.93, 0.103, 9.444], [6.641, 7.908, 10.426], [5.098, 3.569, 9.831], [3.804, 10.355, 8.053], [7.882, 1.666, 9.825], [2.442, 7.147, 5.715], [4.506, 8.368, 6.414], [0.769, 9.697, 8.051], [0.193, 8.203, 5.952], [6.246, 9.27, 11.232], [5.627, 9.133, 12.666], [7.91, 7.113, 8.115], [4.909, 0.551, 9.003], [0.714, 4.391, 14.828], [7.689, 4.542, 8.686], [1.983, 10.484, 10.691], [3.37, 6.848, 8.248], [6.336, 6.812, 15.659], [9.177, 7.221, 10.37], [8.424, 0.163, 10.102], [0.925, 6.652, 23.216], [0.916, 2.65, 21.648], [0.924, 5.175, 21.832], [4.423, 1.398, 23.228], [8.191, 8.882, 14.425], [2.792, 10.311, 18.256], [2.674, 5.501, 23.648], [0.832, 2.358, 19.611], [8.015, 1.054, 14.477], [0.92, 0.808, 17.893], [6.172, 4.061, 22.122], [6.174, 0.25, 23.654], [0.921, 1.395, 23.228], [7.92, 10.428, 21.834], [4.477, 0.982, 17.938], [2.566, 3.764, 19.864], [2.696, 9.059, 19.964], [9.704, 6.474, 15.627], [7.926, 7.886, 16.113], [4.464, 2.416, 19.503], [7.923, 6.651, 23.218], [4.419, 7.899, 21.64], [0.923, 10.43, 21.826], [7.904, 2.38, 15.937], [2.671, 2.692, 23.602], [7.918, 2.651, 21.642], [4.414, 8.941, 17.981], [9.572, 10.21, 18.218], [6.175, 7.941, 23.596], [7.922, 1.4, 23.226], [4.424, 10.426, 21.839], [2.673, 4.059, 22.126], [9.646, 3.796, 20.011], [2.211, 2.979, 17.037], [9.612, 1.212, 19.722], [6.152, 6.482, 19.754], [6.172, 9.313, 22.124], [9.672, 9.316, 22.112], [6.158, 10.224, 18.248], [0.925, 7.611, 16.075], [1.039, 6.109, 17.728], [4.423, 6.646, 23.223], [2.666, 7.944, 23.593], [9.665, 2.695, 23.604], [7.918, 7.901, 21.633], [1.044, 7.527, 19.491], [4.401, 6.324, 17.784], [9.674, 5.506, 23.646], [4.422, 5.175, 21.833], [6.253, 1.266, 19.656], [9.673, 7.946, 23.583], [4.42, 7.58, 19.541], [4.419, 2.647, 21.643], [2.671, 9.312, 22.118], [1.389, 9.217, 14.811], [1.59, 8.611, 17.748], [9.736, 6.53, 19.653], [6.108, 9.049, 19.953], [7.926, 7.495, 19.578], [9.674, 0.251, 23.644], [6.173, 5.5, 23.646], [9.887, 9.054, 19.832], [10.464, 3.093, 17.814], [7.929, 2.448, 19.498], [2.668, 0.249, 23.647], [6.326, 9.346, 16.321], [7.922, 5.178, 21.831], [0.925, 7.9, 21.629], [6.17, 2.692, 23.597], [9.671, 4.063, 22.127], [6.159, 3.783, 19.978], [9.843, 9.02, 16.518], [4.066, 9.168, 14.918], [2.254, 6.433, 15.009], [4.527, 3.704, 17.907], [5.963, 2.194, 15.729], [4.772, 7.768, 16.166], [6.156, 5.057, 18.266], [9.847, 10.416, 14.364], [0.059, 6.001, 11.179], [2.816, 4.988, 18.214], [4.011, 2.545, 16.072], [0.393, 0.727, 12.779], [2.656, 1.252, 19.696], [7.901, 8.922, 18.151], [6.413, 10.107, 14.299], [7.86, 6.342, 17.841], [8.646, 4.109, 15.214], [7.976, 0.976, 17.686], [2.72, 6.444, 19.751], [9.576, 5.05, 18.062], [7.724, 3.644, 17.856]]}, "structure_after_r2SCAN": {"cell_angstrom": [10.5, 10.5, 29.0], "elements": "O Si O O O Si Si Si Si O O Si O O Si O O Si O O O Si O O O O O Si Si Si O O O O O Si O Si O Si O O O Si Si O O O Si Si O O Si O Si O O O O O O Si O O Si O O O O O O Si Hf O O Hf O Hf O Hf O O Hf O Hf O O O O O Hf Hf Hf O O Hf O O O Hf O Hf O Hf O O O O Hf Hf Hf Hf O Hf O O O Hf O O O O O Hf O Hf O O O O Hf O O O O Hf O O O O O Hf O O O O O O Sc Sc Lu Lu Sc Sc O O O Lu O O O O Lu O", "tags": "00010110100001111010110111100011010001011100000110011110100001100101011122221121112222111111222122112222111122111222211221212211111221112122221111111111111111111111", "positions_angstrom": [[9.705, 2.914, 5.428], [5.353, 4.503, 6.838], [2.316, 9.972, 5.952], [6.596, 3.571, 10.566], [0.91, 6.389, 7.768], [9.8, 5.155, 14.306], [2.776, 10.203, 14.384], [0.956, 6.766, 6.169], [2.266, 5.028, 14.068], [6.154, 0.969, 8.034], [7.594, 1.298, 5.866], [10.492, 2.656, 8.578], [0.578, 3.699, 7.482], [8.087, 9.513, 8.966], [1.89, 1.021, 11.895], [1.522, 7.143, 10.201], [10.005, 0.11, 10.195], [9.18, 1.547, 6.204], [5.251, 10.113, 10.215], [6.654, 5.392, 6.459], [3.008, 0.558, 13.011], [0.909, 2.173, 16.411], [1.204, 1.643, 8.956], [2.675, 0.787, 15.632], [10.311, 1.626, 15.386], [4.533, 2.072, 9.552], [9.655, 5.542, 12.786], [7.882, 5.614, 7.464], [3.874, 9.891, 6.489], [2.011, 6.292, 8.954], [3.449, 4.05, 14.515], [4.175, 4.269, 10.92], [5.508, 2.968, 6.321], [2.1, 5.054, 12.394], [10.183, 0.298, 5.855], [0.75, 9.684, 6.418], [4.953, 0.424, 5.786], [7.989, 7.943, 9.476], [9.308, 1.839, 7.803], [2.599, 4.108, 11.14], [7.589, 10.141, 11.397], [2.182, 2.581, 11.44], [0.666, 5.363, 5.346], [6.073, 1.426, 6.468], [3.725, 6.947, 6.651], [9.153, 5.271, 6.62], [5.13, 4.514, 8.459], [1.893, 4.738, 9.748], [7.967, 3.293, 9.718], [10.303, 4.247, 6.161], [4.221, 5.457, 6.194], [9.669, 3.488, 9.809], [0.921, 0.092, 9.418], [6.6, 7.875, 10.329], [5.13, 3.575, 9.822], [3.804, 10.355, 8.053], [7.917, 1.676, 9.841], [2.442, 7.147, 5.715], [4.506, 8.368, 6.414], [0.769, 9.697, 8.051], [0.193, 8.203, 5.952], [6.2, 9.201, 11.163], [5.582, 9.03, 12.587], [7.91, 7.113, 8.115], [4.909, 0.551, 9.003], [0.791, 4.512, 14.606], [7.689, 4.542, 8.686], [2.035, 10.486, 10.599], [3.37, 6.848, 8.248], [6.382, 6.843, 15.304], [9.173, 7.366, 10.354], [8.409, 0.155, 10.074], [0.974, 6.754, 22.789], [0.966, 2.752, 21.221], [0.974, 5.277, 21.405], [4.472, 1.5, 22.801], [8.202, 8.966, 14.054], [2.841, 10.402, 17.858], [2.724, 5.603, 23.221], [0.889, 2.442, 19.192], [8.112, 1.162, 14.082], [0.957, 0.874, 17.557], [6.221, 4.163, 21.695], [6.224, 0.352, 23.227], [0.97, 1.497, 22.8], [7.97, 10.53, 21.406], [4.52, 1.074, 17.517], [2.623, 3.86, 19.449], [2.744, 9.143, 19.557], [9.752, 6.565, 15.261], [7.944, 7.963, 15.718], [4.518, 2.507, 19.088], [7.972, 6.753, 22.791], [4.468, 8.001, 21.213], [0.972, 10.532, 21.399], [7.945, 2.413, 15.576], [2.721, 2.794, 23.175], [7.967, 2.753, 21.215], [4.462, 9.02, 17.578], [9.612, 10.3, 17.826], [6.224, 8.043, 23.169], [7.971, 1.502, 22.799], [4.473, 10.528, 21.412], [2.722, 4.161, 21.699], [9.691, 3.891, 19.59], [2.261, 3.032, 16.714], [9.644, 1.3, 19.322], [6.188, 6.574, 19.338], [6.222, 9.415, 21.697], [9.721, 9.418, 21.685], [6.194, 10.296, 17.84], [0.966, 7.699, 15.719], [1.08, 6.192, 17.338], [4.472, 6.748, 22.796], [2.716, 8.046, 23.166], [9.714, 2.797, 23.177], [7.968, 8.003, 21.206], [1.087, 7.607, 19.092], [4.432, 6.401, 17.376], [9.723, 5.608, 23.219], [4.471, 5.277, 21.406], [6.296, 1.355, 19.235], [9.722, 8.048, 23.156], [4.458, 7.665, 19.13], [4.468, 2.749, 21.216], [2.72, 9.414, 21.691], [1.413, 9.274, 14.416], [1.63, 8.701, 17.357], [9.784, 6.619, 19.244], [6.148, 9.144, 19.541], [7.973, 7.568, 19.167], [9.723, 0.353, 23.217], [6.222, 5.602, 23.219], [9.944, 9.145, 19.429], [10.502, 3.148, 17.405], [7.974, 2.532, 19.092], [2.717, 0.351, 23.22], [6.378, 9.396, 15.938], [7.971, 5.28, 21.404], [0.974, 8.002, 21.202], [6.219, 2.794, 23.17], [9.72, 4.165, 21.7], [6.196, 3.884, 19.562], [9.883, 9.106, 16.124], [4.051, 9.304, 14.706], [2.39, 6.541, 14.745], [4.593, 3.779, 17.477], [6.0, 2.096, 15.321], [4.789, 7.787, 15.757], [6.2, 5.156, 17.836], [9.872, 10.441, 14.036], [-0.042, 5.929, 10.93], [2.852, 5.077, 17.794], [4.075, 2.583, 15.749], [0.464, 0.899, 12.572], [2.72, 1.34, 19.299], [7.95, 9.008, 17.768], [6.444, 10.288, 13.992], [7.906, 6.412, 17.447], [8.722, 4.172, 14.982], [8.015, 1.046, 17.277], [2.766, 6.526, 19.342], [9.621, 5.113, 17.654], [7.735, 3.708, 17.455]]}, "run_times": ["melt and quench of 2 cells with the learned potential PET-MAD, 64 runs (164 atoms): 2,068 to 5,318 s each on 4 vCPUs (AMD EPYC, Intel Xeon).", "r²SCAN relaxation, 128 runs (164 atoms): 130 to 958 s each on 16 vCPUs (AMD EPYC, Intel Xeon).", "HSE06 single point, 4 runs (164 atoms): 495 to 709 s each on 16 vCPUs (AMD EPYC)."]}